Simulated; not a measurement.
{"formula": "Zr4CN", "space_group": "Imma", "property": "surface energy and work function", "of": {"face": "(1 1 0)", "termination": "Zr4CN, with Zr4CN at 2.33 Å beneath it as cut"}, "method": {"name": "r²SCAN on a slab", "program": "dft", "known_error": "In our r²SCAN tests on four faces of Fe and Ni, work functions were 0.25 to 1.0 eV too low, and Fe's mean surface energy matched measurement; other magnets' are untested."}, "notes": ["The slab was started in the crystal's magnetic order, and no other was tried at the face.", "The surface stress is rough: in our test on one face of a metal, it went from 0.8 to 1.9 N/m with the mesh and the thickness.", "The cut breaks 36.9 Zr–Zr (3.13 to 3.48 Å), 4.6 Zr–C (2.29 Å) and 4.6 Zr–N (2.27 Å) bonds per nm², for the two new faces together.", "The slab is bare and stoichiometric. A learned potential (PET-OMat) chose its cut and starting positions, from which r²SCAN relaxed it. A reconstruction may have been missed, and no other thickness was tried."], "caution": "The crystal's structure or ground state is in some doubt; see the notes after the results.", "values": {"surface_energy_J_per_m2": 1.71, "work_function_eV": 3.49, "tensile_surface_stress_averaged_over_directions_N_per_m": 2.4, "outer_atoms_move_out_from_slab_middle_A": {"Zr": {"least": -0.17, "greatest": -0.05}, "C": 0.08, "N": 0.05}}, "structure": {"cell": {"a": 6.603, "b": 6.585, "c": 9.294}, "sites": [["Zr", "8h", 0, 0.0087, 0.2447], ["Zr", "8i", 0.2367, 0.25, 0.0049], ["C", "4c", 0.25, 0.25, 0.25], ["N", "4a", 0, 0, 0]], "relaxed_in": "r²SCAN", "starting_structure": "a calculated one from the Alexandria database", "slab": {"atoms": 36, "thickness_A": 14.0, "surface_cell": {"a": 6.58, "b": 6.58, "gamma": 90.2}}}, "ground_state": {"method": "r²SCAN", "program": "dft", "energy_above_hull_meV_per_atom": 42, "magnetic_order": "ferromagnetic", "kind_of_order_is_decided_in_this_method": false}, "notes_on_the_results": {"notes": ["The remaining notes are on the crystal's structure and ground state.", "Another structure of this formula, one from Alexandria in space group I4_1md, lies 8 meV per atom below the crystal.", "The magnetic order is undecided, since the lowest states are too close to rank with confidence. DFT often gives a metal weak moments that the real one lacks, so this one's may not be real."]}, "run_times": {"this_property": ["The learned potential PET-OMat, first guess at the structure, which DFT may not use (12 atoms): 9 s on 4 vCPUs (Intel Xeon).", "The learned potential PET-OMat, screening and relaxations of candidate slabs, 3 runs (at most 96 atoms): from 40 s (1 face) to 4.4 min (12 faces) on 16 vCPUs (AMD EPYC), summing to 5.8 min.", "r²SCAN relaxation in a fixed cell, 5 runs (spin-polarised, cell with vacuum): from 67 s (24 atoms, 36 k-points, 5 steps) to 5.7 min (48 atoms, 24 k-points, 7 steps) on 16 vCPUs, summing to 14 min.", "r²SCAN single point, 10 runs (spin-polarised): from 43 s (12 atoms, 1,053 k-points) to 7.8 min (48 atoms, 45 k-points, cell with vacuum) on 16 vCPUs, summing to 32 min.", "Together these used 14 vCPU-hours.", "These runs were for 5 cuts of its faces together."]}}